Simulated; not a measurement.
{"formula": "CdGeAs2", "space_group": "I-42d", "property": "doping limits", "method": {"name": "r²SCAN+rVV10 supercells of the charged native defects, at one k-point, corrected for their size, and set against HSE06's band edges", "program": "VASP 6.6.1, with our DFT code for the band edges and the permittivity, and pydefect 0.10.1 for the correction", "known_error": "Where two crystals' limits differed by 0.75 eV or more, the one with the lower value had reached the higher measured carrier density in 26 of 26 p-type pairs, mostly against three oxides, and 36 of 47 n-type ones, and in wide gaps the limits can be too hopeful by 0.7 eV or more."}, "notes": ["A limit is the Fermi level at which the first of these native defects costs nothing, and says nothing of whether a dopant dissolves or is shallow."], "caution": "The crystal's structure or ground state is in some doubt; see the notes after the results.", "values": {"host_band_gap_eV": 0.52, "p_type_limit_above_valence_band_eV": -0.32, "n_type_limit_below_conduction_band_eV": -0.51, "growth_for_these_limits": "the best for each doping"}, "structure": {"cell": {"a": 5.957, "c": 11.236}, "sites": [["Cd", "4a", 0, 0, 0], ["Ge", "4b", 0, 0, 0.5], ["As", "8d", 0.2784, 0.25, 0.125]], "relaxed_in": "r²SCAN+rVV10", "starting_structure": "a calculated one from the Materials Project"}, "ground_state": {"method": "r²SCAN+rVV10", "program": "our DFT code", "energy_above_hull_meV_per_atom": 0, "magnetic_order": "none"}, "notes_on_the_results": {"notes": ["The limits are from vacancies of Cd, Ge and As; interstitial Cd, Ge and As; the antisites As on Cd, As on Ge, Cd on As, Ge on Cd, Cd on Ge and Ge on As. Net charges are in brackets, with any spin. With its electrons paired, each is taken at its usual charges, or, if it has none, at growing charges of both signs, up to one that is too great for it, and beyond 4 only as far as its ions' full charges lead. Unpaired electrons are tried where one of those states has a level for them. A listed state needn't be the defect's stable one anywhere in the gap, and at a high charge may include carriers that the host traps beside it. The supercell has 48 atoms, and its images lie 11.0 Å apart. There, at one mean-value k-point, away from Γ, VASP relaxed 68 defect structures with PBEsol, and then, with r²SCAN+rVV10, each defect's best at each charge that it held. A relaxation stops, often at its first step in the second functional, once it is predicted to gain under 4 meV more in the first or 8 meV in the second, and that gain is counted. One that runs out of steps may have up to 50 meV left. The size correction (after Kumagai and Oba) uses a static permittivity of 15.2 to 15.7 by axis, from our DFT code's perturbation theory with r²SCAN. That functional gives this crystal a direct gap of only 0.18 eV, so the permittivity is a rough one, from a coarse k-mesh that avoids the points of high symmetry.", "Aligned by the mean electrostatic potential, HSE06's valence-band top lies 0.15 eV below r²SCAN+rVV10's, and its conduction-band bottom 0.21 eV above r²SCAN+rVV10's, whose gap is 0.16 eV with the supercell's settings. The chemical potentials are bounded by the crystal's competing phases, calculated in our DFT code with r²SCAN+rVV10 at 0 K. Any lower form of its own formula is ignored.", "p-type limit: −0.32 eV, counted from the valence-band top into the gap, and so inside the band. Only with the Fermi level there would Ge on Cd (2+) cost nothing. This is in the growth that favours p-type doping most, with chemical potentials, counted from the elements at 0 K, of −0.17 eV for Cd, −0.12 eV for Ge and −0.12 eV for As, in equilibrium with solid Cd₂GeAs₄ from the Materials Project and solid CdAs from the Materials Project.", "In that growth, with the Fermi level at the valence-band top, the formation energies, in the order in which the donors would pin it, are 0.65 eV for Ge on Cd (2+), 0.54 eV for As on Ge (+), 1.42 eV for interstitial Cd (2+), 2.26 eV for Cd on As (3+), 2.28 eV for As on Cd (3+), 1.57 eV for As on Cd (2+, spin 1/2), 1.68 eV for Cd on As (2+, spin 1/2), 3.79 eV for interstitial Ge (4+), 2.92 eV for interstitial Ge (3+, spin 1/2), 2.94 eV for interstitial As (3+), 1.04 eV for Ge on Cd (+, spin 1/2), 2.13 eV for interstitial Ge (2+), 2.53 eV for interstitial As (2+, spin 1/2), 1.31 eV for Cd on As (+), 1.43 eV for As on Cd (+), 2.05 eV for the As vacancy (+), 2.12 eV for interstitial As (+), 2.31 eV for interstitial Cd (+, spin 1/2) and 2.66 eV for interstitial Ge (+, spin 1/2). Where a defect costs more at a greater charge, by these energies it never takes that charge with the Fermi level in the gap. Ge on Cd (2+) has 4 As at 2.52 Å, where Cd had 4 As at 2.63 Å.", "n-type limit: −0.51 eV, counted from the conduction-band bottom into the gap, and so inside the band. Only with the Fermi level there would the Cd vacancy (2−) and Cd on Ge (2−) cost nothing. This is in the growth that favours n-type doping most, with chemical potentials, counted from the elements at 0 K, of −0.27 eV for Cd, 0.00 eV for Ge and −0.13 eV for As, in equilibrium with elemental Ge.", "In that growth, with the Fermi level at the conduction-band bottom, the formation energies, in the order in which the acceptors would pin it, are 1.02 eV for the Cd vacancy (2−), 1.02 eV for Cd on Ge (2−), 0.71 eV for Ge on As (−), 3.12 eV for the Ge vacancy (4−), 2.65 eV for the Ge vacancy (3−, spin 1/2), 2.70 eV for the As vacancy (3−), 4.01 eV for the As vacancy (4−, spin 1/2), 2.01 eV for the As vacancy (2−, spin 1/2), 3.71 eV for Cd on As (3−), 1.26 eV for Cd on Ge (−, spin 1/2), 5.34 eV for Cd on As (4−, spin 1/2), 1.46 eV for the As vacancy (−), 3.18 eV for Cd on As (2−, spin 1/2), 5.54 eV for interstitial As (3−), 2.18 eV for Cd on As (−) and 2.88 eV for interstitial As (−). Where a defect costs more at a greater charge, by these energies it never takes that charge with the Fermi level in the gap. For a lower form of interstitial As (3−) there is only a rough estimate from PBEsol, by which it would pin the Fermi level later. Around the Cd vacancy (2−), its 4 nearest As (at first 2.63 Å away) move about 0.35 Å inwards.", "The As vacancy (3+), the As vacancy (2+), Cd on As (5+) and Cd on As (4+) are left out, since each doesn't hold that charge here, and takes electrons from the valence band or from distant atoms. Interstitial As (2−) is left out, since it doesn't hold that charge here, and gives electrons to the conduction band or to distant atoms. Whether a defect holds a charge was tested only in PBEsol or r²SCAN, so a state that is left out might be held with the Fermi level between r²SCAN's band edge and HSE06's. Both limits lie beyond r²SCAN's own band edges, so such a state could pin the Fermi level sooner. A hole or an electron in a wide orbital that is made of a band's own states is taken to move with that band's edge from r²SCAN to HSE06. The formation energies above include that change, which is 0.30 eV for the As vacancy (+), 0.15 eV for interstitial As (2+, spin 1/2), 0.21 eV for interstitial Cd (+, spin 1/2), 0.30 eV for interstitial Ge (4+), 0.15 eV for interstitial Ge (3+, spin 1/2), 0.30 eV for As on Cd (3+), 0.30 eV for Cd on As (3+), 0.15 eV for Cd on As (2+, spin 1/2), 0.21 eV for the As vacancy (4−, spin 1/2), 0.21 eV for Cd on As (2−, spin 1/2), 0.21 eV for Cd on As (4−, spin 1/2) and 0.15 eV for Cd on Ge (−, spin 1/2).", "The remaining notes are on the crystal's structure and ground state.", "In r²SCAN+rVV10, a gap as narrow as this crystal's is often half the real one, or less."]}, "run_times": {"this_property": ["Our DFT code, r²SCAN single point, 2 runs (8 atoms): 5 s (75 k-points) and 8 s (200 k-points) on 4 vCPUs (AMD EPYC).", "Our DFT code, r²SCAN single point with band energies, 4 runs (8 atoms): from 6 s (147 k-points, bands at 3 k-points) to 13 s (5×5×5 k-mesh, bands at 4 k-points) on 4 vCPUs (AMD EPYC), summing to 39 s.", "Our DFT code, HSE06 single point (8 atoms, 75 k-points): 23 s on 16 vCPUs (AMD EPYC).", "Our DFT code, HSE06 single point with band energies (8 atoms, 75 k-points, bands at 3 k-points): 57 s on 16 vCPUs (AMD EPYC).", "Our DFT code, r²SCAN DFPT permittivity and Born charges with their ground state (8 atoms, 75 k-points): 13 min on 4 vCPUs (AMD EPYC).", "Our DFT code, r²SCAN DFPT Γ-point phonons with their ground state (8 atoms, 75 k-points): 9.9 min on 16 vCPUs (AMD EPYC).", "pydefect, finite-size charge corrections, 105 runs: 2 to 3 s each on 4 vCPUs, summing to 3.7 min.", "Its runs, timed or not, include those on the perfect crystal, and any on an element, but not those behind its hull of competing phases."]}}